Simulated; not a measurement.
{"property": "hyperfine couplings of a paramagnetic defect, as ESR and ENDOR would see them", "host": "monoclinic HfO₂", "formula": "HfO2", "defect": "Fe on a site of Hf", "symbol": "Fe_Hf", "charge": 2, "spin_S": "3", "method": "Every coupling is calculated by DFT, and not measured, in the plane-wave PAW program VASP 6.6.1 (a patched build), with the tensors as in Szász, Hornos, Marsman and Gali (Phys. Rev. B 88, 075202). Each is under its method's name: the screened hybrid HSE06; DD-PBE0, an unscreened hybrid with a share of 1/ε∞ = 0.22 of exact exchange (with ε∞ from r²SCAN in our DFT code); the meta-GGA r²SCAN; or the GGA PBEsol. With less exact exchange a trapped carrier tends to spread further. The cell has 144 sites, on r²SCAN's lattice from our DFT code, with the Γ point alone, a cutoff of 400 eV and the PAW files Fe_pv, Hf_sv and O. The starting structure and the spin came from an earlier search over sites, shapes and spins, in r²SCAN and HSE06 in our DFT code. HSE06 relaxed it at that spin, aiming at forces under 0.05 eV/Å. Each method was then made self-consistent at that one structure and spin, from HSE06's orbitals. The contact term includes VASP's perturbative term for the core's polarisation at Fe and O, which VASP finds with a GGA's potential in every method. It leaves out the frozen core's polarisation at Hf. No quadrupole coupling is given for Hf, as the field gradient there depends too much on the PAW file or on spin–orbit coupling. No zero-field splitting is given, since this method can't give one for spins on heavier atoms or on separate anions. The calculation is scalar-relativistic, with no spin–orbit coupling, and so has no g shift and no orbital term. It has no vibrations either. Nuclear spins, moments and abundances are from EasySpin's table, after Stone (IAEA INDC(NDS)-0658 and 0650).", "lab_check": "For transition-metal guests' own nuclei, the method missed its check against 28 measured couplings: HSE06's median error in a coupling's size was 39%, with 8 within 30%. DD-PBE0's was 39%, r²SCAN's 51% and PBEsol's 48%. Even the 16 d³ and d⁵ ions of V to Fe, which have little orbital moment, were all too small in size in HSE06, by 30 to 57%. The 5 d⁷ and d⁸ ions of Co, Ni and Cu, whose orbital term is left out, were all too large, by 15 to 216%. For nuclei other than transition-metal guests' own, the method passed its check against 73 measured couplings of 45 centres: HSE06's median error in a coupling's size was 7%, with 65 within 30%. DD-PBE0's was 7%, r²SCAN's 10% and PBEsol's 19%. HSE06's median error in 16 measured quadrupole couplings' sizes was 8%, and 58 of 71 centres had the point group of their source's model. Signs weren't checked, and many of the measured values were read from abstracts or from others' tables. Another 8 measured centres have no finished calculation.", "known_error": "In tests in HSE06 on a few centres, the largest coupling of the atom with the most spin changed by up to 7% in a cell twice as large (5 centres, in SiC, AlN, Si₃N₄ and HfO₂), by up to 3% with a higher cutoff and finer grids (9 centres), and by under 1% when relaxed further (10). In the first two of those tests, weaker couplings changed by up to 11% and 6%. All of those were at the Γ point. For five more centres in smaller cells of InGaZnO₄, In₂O₃ and ZnO, three of them at a mean-value point, the higher cutoff and finer grids changed none by over 4%. In narrower gaps the spin reaches further, and the errors are larger: for Se⁺ in Si, in PBEsol, 512 sites on a mesh changed the nearest Si's coupling by about 20%, and a weaker one by over a factor of two. Each PAW file was tested on a few small radicals or free ions, against all-electron X2C in PySCF in the same functional, with the coupling's operator by our own code. Each isotope below has VASP's error in a for the worst test with s-like spin, and for the worst with pure p or d spin, whose a comes from polarisation alone, where there was such a test. Those errors are percentages of the all-electron HSE06 value, and a positive one lies on the side away from zero. With p or d spin, much of r²SCAN's and PBEsol's difference from HSE06 in a is this error in the core's treatment, so b and the atoms' spins compare the functionals more fairly. The field gradients weren't tested in that way. Quadrupole couplings of B, Zn, Ga, Ge and In may be somewhat off. Searching 47 defects again, with three times the random moves, found a state that was over 0.1 eV lower at 5 of their 154 stable charges (3%), all in oxides.", "definitions": "Couplings are for H = S·A·I, with the state's whole spin S, and include the sign of the isotope's magnetic moment. The isotropic part a is the contact term. The axial part b is half of the dipolar principal value of largest size, so an axial tensor has a + 2b along its axis and a − b across it. At g = 2, 28.0 MHz splits a line by 1 mT. Vzz is the electric field gradient's principal value of largest size, and η is |Vxx − Vyy|/|Vzz|. In the methods other than HSE06, b and Vzz are from the principal values whose axes lie nearest to HSE06's. An atom's spin is the net spin, in electrons, of all the space that is nearer to it than to any other atom, so a vacancy's is shared among its neighbours. The parts by angular momentum are those within its PAW sphere, which misses much of a diffuse orbital and can take in some of a neighbour's. Places are in Å from the defect's middle. They and the axes are in the Cartesian frame of the primitive cell below. A small v is a vacancy.", "notes": ["The search met a lower state, at this charge or another, in which the host had rearranged further or another defect had formed. That state wasn't taken as a start.", "Another state, with S = 2, was relaxed too, and in HSE06 lies 0.16 eV above this one.", "In PBEsol a level is partly filled, or a filled one lies above an empty one, so there the state isn't a gapped ground state at this spin.", "Spin lies in the d shell of Fe. Except in high-spin d⁵ and octahedral d³, the missing orbital term can change its couplings by up to a factor of three, or even their sign."], "structure_in_HSE06": {"in_words": "One Fe lies 0.38 Å from a 7-fold site of Hf, with 6 O at 1.80 to 2.21 Å.", "atoms_as_element_x_y_z_spin": ["Fe 0.00 0.00 0.00 3.63", "O 1.59 0.84 -0.03 0.13", "O 0.68 -0.80 1.52 -0.01", "O -0.73 0.92 -1.55 0.14", "O -1.47 -1.22 0.50 0.03", "O -1.14 1.40 0.95 0.12", "O 1.04 -1.63 -1.06 0.96", "O -1.34 -1.41 -2.16 0.77"]}, "spin_on_all_atoms_by_element": {"HSE06": {"Fe": 3.63, "Hf": -0.03, "O": 2.4}, "DD-PBE0": {"Fe": 3.58, "Hf": -0.03, "O": 2.45}, "r²SCAN": {"Fe": 3.44, "Hf": -0.03, "O": 2.6}, "PBEsol": {"Fe": 3.21, "Hf": -0.01, "O": 2.8}}, "isotopes": {"⁵⁷Fe": {"I": "1/2", "γ/2π_MHz/T": 1.379, "natural_abundance_percent": 2.119, "tests_on_radicals": {"with pure d spin": {"all_electron_a_in_HSE06_MHz": -40.0, "VASP's_error_percent": {"HSE06": -3, "r²SCAN": 23, "PBEsol": 2}}}}, "¹⁷O": {"I": "5/2", "γ/2π_MHz/T": -5.774, "Q_barn": -0.0256, "natural_abundance_percent": 0.038, "tests_on_radicals": {"with s-like spin": {"all_electron_a_in_HSE06_MHz": -275, "VASP's_error_percent": {"HSE06": 3, "r²SCAN": 15, "PBEsol": 6}}, "with pure p spin": {"all_electron_a_in_HSE06_MHz": -58.8, "VASP's_error_percent": {"HSE06": 5, "r²SCAN": 69, "PBEsol": 19}}, "VASP's_error_in_b_in_HSE06_percent": 2}}, "¹⁷⁷Hf": {"I": "7/2", "γ/2π_MHz/T": 1.728, "Q_barn": 3.37, "natural_abundance_percent": 18.6, "tests_on_radicals": {"with pure d spin": "none", "with s-like spin": {"all_electron_a_in_HSE06_MHz": 511, "VASP's_error_percent": {"HSE06": 10, "r²SCAN": 10, "PBEsol": 12}}, "VASP's_error_in_b_in_HSE06_percent": -7}}}, "about_the_shells": "No symmetry was imposed on the runs. The approximate point group has those of the crystal's operations that keep the nearby atoms within 0.07 Å (0.2 Å in a flexible network, if its bonds match), and the main spins and their couplings within 15%, in HSE06 or on a mesh if one was run. Spins and tensors are averaged over it, since the supercell and its k-point often have less symmetry than the defect. Where they split like nuclei by more than that, the group found is too low. A shell is the nuclei of one element that lie about as far from the defect's middle and whose principal values match within about 5% of the largest, by symmetry or by chance. Its values are their mean, and its place, neighbours and axis are those of one of them. Only the defect's own atoms, those with the most spin and the most strongly coupled are given, and none that lies nearly as close to the defect's image in the next cell. The values are for one frozen structure, whose spin can be gathered on fewer atoms than ESR finds. A real centre that hops or tunnels between like distortions shows their average, and one on another of the host's sites may differ.", "approximate_point_group": "C1", "shells": [{"nucleus": "⁵⁷Fe", "count": 1, "role": "the defect's own and the one with the most spin in HSE06", "place_Å": "0.00 0.00 0.00", "neighbours": "6 O at 1.80 to 2.21 Å", "spin_on_each_atom": {"HSE06": 3.632, "DD-PBE0": 3.577, "r²SCAN": 3.436, "PBEsol": 3.214}, "spin_in_its_sphere_in_HSE06": {"s": 0.022, "p": 0.024, "d": 3.555}, "isotropic_a_MHz": {"HSE06": -9.11, "DD-PBE0": -9.06, "r²SCAN": -7.31, "PBEsol": -7.9}, "core's_part_of_a_in_HSE06_MHz": -20.8, "axial_b_MHz": {"HSE06": 2.18, "DD-PBE0": 2.26, "r²SCAN": 2.3, "PBEsol": 2.51}, "principal_values_in_HSE06_MHz": [-11.4, -11.2, -4.74], "axis_of_b_in_HSE06": "-0.42 0.72 0.56"}, {"nucleus": "¹⁷O", "count": 1, "place_Å": "1.04 -1.63 -1.06", "from_the_nearest_atom_with_the_most_spin_Å": 2.21, "neighbours": "1 Fe at 2.21 Å and 2 Hf at 2.22 to 2.26 Å", "spin_on_each_atom": {"HSE06": 0.956, "DD-PBE0": 0.946, "r²SCAN": 0.893, "PBEsol": 0.753}, "spin_in_its_sphere_in_HSE06": {"s": 0.019, "p": 0.764}, "isotropic_a_MHz": {"HSE06": -16.6, "DD-PBE0": -16.2, "r²SCAN": -25.7, "PBEsol": -13.2}, "core's_part_of_a_in_HSE06_MHz": 20.2, "axial_b_MHz": {"HSE06": -20.0, "DD-PBE0": -19.7, "r²SCAN": -18.0, "PBEsol": -12.3}, "principal_values_in_HSE06_MHz": [-56.6, 6.11, 0.64], "axis_of_b_in_HSE06": "0.49 0.71 -0.51", "quadrupole_coupling_eQVzz/h_MHz": {"HSE06": -14.0, "DD-PBE0": -13.8, "r²SCAN": -12.3, "PBEsol": -7.64}, "η_in_HSE06": 0.16}, {"nucleus": "¹⁷O", "count": 1, "place_Å": "-1.34 -1.41 -2.16", "from_the_nearest_atom_with_the_most_spin_Å": 2.91, "neighbours": "3 Hf at 2.14 to 2.21 Å", "spin_on_each_atom": {"HSE06": 0.767, "DD-PBE0": 0.752, "r²SCAN": 0.683, "PBEsol": 0.555}, "spin_in_its_sphere_in_HSE06": {"s": 0.012, "p": 0.636}, "isotropic_a_MHz": {"HSE06": -8.2, "DD-PBE0": -7.62, "r²SCAN": -14.6, "PBEsol": -4.22}, "core's_part_of_a_in_HSE06_MHz": 16.9, "axial_b_MHz": {"HSE06": -20.1, "DD-PBE0": -19.7, "r²SCAN": -18.1, "PBEsol": -14.4}, "principal_values_in_HSE06_MHz": [-48.3, 12.0, 11.7], "axis_of_b_in_HSE06": "0.47 0.58 0.67", "quadrupole_coupling_eQVzz/h_MHz": {"HSE06": -12.7, "DD-PBE0": -12.4, "r²SCAN": -10.9, "PBEsol": -7.93}, "η_in_HSE06": 0.03}, {"nucleus": "¹⁷O", "count": 1, "place_Å": "-1.14 1.40 0.95", "from_the_nearest_atom_with_the_most_spin_Å": 2.04, "neighbours": "1 Fe at 2.04 Å and 3 Hf at 2.11 to 2.22 Å", "spin_on_each_atom": {"HSE06": 0.124, "DD-PBE0": 0.126, "r²SCAN": 0.133, "PBEsol": 0.134}, "spin_in_its_sphere_in_HSE06": {"s": 0.009, "p": 0.101}, "isotropic_a_MHz": {"HSE06": -11.5, "DD-PBE0": -11.5, "r²SCAN": -12.7, "PBEsol": -10.9}, "core's_part_of_a_in_HSE06_MHz": 2.74, "axial_b_MHz": {"HSE06": -2.97, "DD-PBE0": -2.98, "r²SCAN": -2.95, "PBEsol": -2.56}, "principal_values_in_HSE06_MHz": [-17.5, -8.62, -8.54], "axis_of_b_in_HSE06": "-0.56 0.70 0.45", "quadrupole_coupling_eQVzz/h_MHz": {"HSE06": -1.82, "DD-PBE0": -1.85, "r²SCAN": -1.83, "PBEsol": -1.69}, "η_in_HSE06": 0.3}, {"nucleus": "¹⁷O", "count": 1, "place_Å": "-0.73 0.92 -1.55", "from_the_nearest_atom_with_the_most_spin_Å": 1.95, "neighbours": "1 Fe at 1.95 Å and 3 Hf at 2.24 to 2.64 Å", "spin_on_each_atom": {"HSE06": 0.138, "DD-PBE0": 0.147, "r²SCAN": 0.167, "PBEsol": 0.193}, "spin_in_its_sphere_in_HSE06": {"s": 0.005, "p": 0.114}, "isotropic_a_MHz": {"HSE06": -6.82, "DD-PBE0": -6.57, "r²SCAN": -7.9, "PBEsol": -4.79}, "core's_part_of_a_in_HSE06_MHz": 3.19, "axial_b_MHz": {"HSE06": -3.18, "DD-PBE0": -3.24, "r²SCAN": -3.29, "PBEsol": -2.97}, "principal_values_in_HSE06_MHz": [-13.2, -5.65, -1.62], "axis_of_b_in_HSE06": "0.31 0.92 0.26", "quadrupole_coupling_eQVzz/h_MHz": {"HSE06": -3.46, "DD-PBE0": -3.36, "r²SCAN": -3.07, "PBEsol": -2.59}, "η_in_HSE06": 0.82}, {"nucleus": "¹⁷O", "count": 1, "place_Å": "1.59 0.84 -0.03", "from_the_nearest_atom_with_the_most_spin_Å": 1.8, "neighbours": "1 Fe at 1.80 Å and 2 Hf at 2.16 to 2.18 Å", "spin_on_each_atom": {"HSE06": 0.131, "DD-PBE0": 0.147, "r²SCAN": 0.185, "PBEsol": 0.233}, "spin_in_its_sphere_in_HSE06": {"s": 0.004, "p": 0.101}, "isotropic_a_MHz": {"HSE06": -5.16, "DD-PBE0": -5.02, "r²SCAN": -6.78, "PBEsol": -3.55}, "core's_part_of_a_in_HSE06_MHz": 2.99, "axial_b_MHz": {"HSE06": -3.51, "DD-PBE0": -3.58, "r²SCAN": -3.7, "PBEsol": -3.72}, "principal_values_in_HSE06_MHz": [-12.2, -4.74, 1.43], "quadrupole_coupling_eQVzz/h_MHz": {"HSE06": -5.1, "DD-PBE0": -4.88, "r²SCAN": -4.2, "PBEsol": -3.44}, "η_in_HSE06": 0.23}, {"nucleus": "¹⁷O", "count": 1, "place_Å": "0.68 -0.80 1.52", "from_the_nearest_atom_with_the_most_spin_Å": 1.85, "neighbours": "1 Fe at 1.85 Å and 2 Hf at 2.10 Å", "spin_on_each_atom": {"HSE06": -0.013, "DD-PBE0": 0.005, "r²SCAN": 0.053, "PBEsol": 0.105}, "spin_in_its_sphere_in_HSE06": {"s": 0.001, "p": -0.018}, "isotropic_a_MHz": {"HSE06": -2.31, "DD-PBE0": -2.32, "r²SCAN": -3.16, "PBEsol": -1.9}, "core's_part_of_a_in_HSE06_MHz": -0.35, "axial_b_MHz": {"HSE06": 3.31, "DD-PBE0": 3.07, "r²SCAN": 2.46, "PBEsol": 2.12}, "principal_values_in_HSE06_MHz": [-8.47, 4.32, -2.76], "quadrupole_coupling_eQVzz/h_MHz": {"HSE06": -5.61, "DD-PBE0": -5.37, "r²SCAN": -4.53, "PBEsol": -3.7}, "η_in_HSE06": 0.15}, {"nucleus": "¹⁷⁷Hf", "count": 1, "place_Å": "0.41 -2.44 -3.03", "from_the_nearest_atom_with_the_most_spin_Å": 3.91, "neighbours": "7 O at 2.02 to 2.23 Å", "spin_on_each_atom": {"HSE06": -0.019, "DD-PBE0": -0.019, "r²SCAN": -0.02, "PBEsol": -0.015}, "spin_in_its_sphere_in_HSE06": {"s": -0.001, "p": -0.001, "d": -0.019}, "isotropic_a_MHz": {"HSE06": -5.03, "DD-PBE0": -4.89, "r²SCAN": -5.01, "PBEsol": -3.74}, "axial_b_MHz": {"HSE06": 0.12, "DD-PBE0": 0.12, "r²SCAN": 0.13, "PBEsol": 0.12}, "principal_values_in_HSE06_MHz": [-5.26, -5.05, -4.78]}], "agreement_between_methods": {"about": "Each is against HSE06. The overlap is 1 − Σ|s − s′|/Σ(|s| + |s′|) over all atoms, and is 1 where their spins are the same. The counts and the mean are over the shells above that have a principal value of 5 MHz or more in HSE06, and the mean is of the changes' sizes, in the principal value whose axis lies nearest to that of HSE06's largest. DD-PBE0 has nearly HSE06's share of exact exchange in this host, so their agreement is little test.", "DD-PBE0": {"overlap_of_the_atoms'_spins": 0.99, "shells_with_the_same_sign_of_a": "8 of 8", "same_strongest_shell": true, "mean_change_in_the_largest_principal_value_percent": 1}, "r²SCAN": {"overlap_of_the_atoms'_spins": 0.94, "shells_with_the_same_sign_of_a": "8 of 8", "same_strongest_shell": true, "mean_change_in_the_largest_principal_value_percent": 9}, "PBEsol": {"overlap_of_the_atoms'_spins": 0.86, "shells_with_the_same_sign_of_a": "8 of 8", "same_strongest_shell": true, "mean_change_in_the_largest_principal_value_percent": 17}}, "host_crystal": {"space_group": "P2_1/c", "primitive_cell_Å": ["5.1136 0.0000 -0.0068", "0.0000 5.1816 0.0000", "-0.8647 0.0000 5.2237"], "supercell_matrix": [[-1, 2, -1], [1, 2, 1], [2, -1, -1]], "nearest_image_Å": 12.4}, "run_times": ["a rough start in PBEsol or PBEsol+U, an HSE06 relaxation, and the couplings in HSE06 and then in the three other methods, in VASP (144 atoms): 14,750 s on 16 vCPUs (AMD EPYC).", "a rough start in PBEsol or PBEsol+U and an HSE06 relaxation of the other state, in VASP (144 atoms): 11,370 s on 16 vCPUs (AMD EPYC)."]}